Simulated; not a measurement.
{"formula": "ZnIn2", "space_group": "Fm-3m", "property": "Bader charges", "method": {"name": "r²SCAN, with Bader's analysis of the density", "program": "our DFT code", "known_error": "In our tests on over 100 crystals, our DFT code's and VASP's mean charges of an element differed by 0.01 e in the median, and by about 0.3 e at most, in perchlorates, where our DFT code's match a calculation with all the electrons."}, "notes": ["A Bader charge is not an oxidation state: in a salt it's usually smaller, and in an alloy it also counts how the atoms share the space.", "Our own script averages the atoms' charges, and gives any maximum of the density on a bond between two like atoms of a non-metal or metalloid to those atoms.", "Electrons between the atoms, as in an electride, count as an atom's unless the density has a maximum there."], "caution": "The crystal's structure or ground state is in some doubt; see the notes after the results.", "values": {"mean_charges_e": {"Zn": -0.25, "In": 0.13}, "mean_basin_volumes_Å3": {"Zn": 18.5, "In": 25.8}}, "structure": {"cell": {"a": 6.542}, "sites": [["Zn", "4a", 0, 0, 0], ["In", "8c", 0.25, 0.25, 0.25]], "relaxed_in": "r²SCAN", "starting_structure": "a calculated one from the Alexandria database"}, "ground_state": {"method": "r²SCAN", "program": "our DFT code", "energy_above_hull_meV_per_atom": 0, "magnetic_order": "none"}, "notes_on_the_results": {"notes": ["The remaining notes are on the crystal's structure and ground state.", "Learned potentials relaxed some other structures of this formula and put them higher, and DFT didn't calculate them, so one may still be lower."]}, "run_times": {"this_property": ["Our DFT code, r²SCAN single point with Bader charges (3 atoms, 15×15×15 k-mesh): 6 s on 4 vCPUs (AMD EPYC)."]}}